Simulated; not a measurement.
{"step": "HCl* → Cl* + H*", "covered_by": "Cl*, 14 in the cell, or 9.1 a nm²", "face": "NbSi₂(10-12)", "about": "Part of a network of reactions for the thermal atomic layer deposition of NbSi2 on itself. The slab was cut from the crystal at rev-vdW-DF2's lattice (a = 4.810, c = 6.607 Å), and is 7.6 Å thick, with its lowest 52% of atoms held and Si outermost. In rev-vdW-DF2 it had the lowest surface energy, by only 1 to 3%, of 24 endings of 6 low-index faces that aren't polar, each in its smallest cell, at chemical potentials midway between those of the film's equilibria with its two neighbouring solids. In rev-vdW-DF2's tests of this slab with Cl, CO and an adatom, a finer k-mesh than the energies' moved an energy of adsorption by up to 0.006 eV (0.5%), a wider cell (where the site was the same) by 0.01 eV (1.0%), and more held layers by 0.03 eV (2.5%), where the percentages are of those energies' mean size.", "method": "Plane-wave PAW DFT in our DFT code. rev-vdW-DF2 made the structures and vibrations, from starts that learned potentials proposed, and r²SCAN+rVV10, optB88-vdW and RPBE are single points on those structures. optB88-vdW is close kin to rev-vdW-DF2, so their agreement shows little. RPBE has no dispersion, so it binds large fragments too weakly, to the slab and to each other. A star marks what is adsorbed. Energies are electronic, with no zero-point energy unless they say so. PET-MAD ran with D3 dispersion. The slab is Nb27Si60, with its lowest 45 atoms held, in a cell of 1.53 nm² by 25 Å, with a dipole correction. Its k-mesh is 2×2 shifted for structures and 3×3 shifted for energies, which are extrapolated from a Gaussian smearing of 0.2 eV. Each energy had a search for lower electronic states. rev-vdW-DF2's also tested for a magnet, and the other methods have spin only where it found one. In a bond or a structure the slab's atoms are marked (s) and the layer's (l), and z is from the slab's highest atom under the layer alone. Atoms count as bonded within 1.22 times the sum of their covalent radii plus 0.1 Å, and hollows of different stacking aren't told apart. Wavenumbers are with the slab held still, so by the reduced mass the stretch of a bond to one of its atoms is too low, by up to about half where that atom is much the lighter. The layer is held still too, so the stretch of a heavy atom's bond to one of its light atoms can be several times too low. The layer's copies are spectators, and whatever the equation names is added to them. Every structure has that same count, which stay whole on the slab but are arranged anew, and its energy is taken against the layer alone, as its own search arranged it, which needn't be the lowest way. What is added can squeeze the spectators into the rest of a small cell, which can cost more than on a wide face at this coverage. Only a metal atom that is added, bare or in a complex, may bond to spectators, and not if one of its ligands is their like. Any other bond to one counts as another species, and so as another step. Whether such a layer would form, or last at a process's temperature, isn't tested here. Each reactant and product is at its lowest found, in a cell of its own with the whole layer.", "the_layer_alone_in_rev-vdW-DF2": {"copies_by_their_bonds": {"Cl to 1 Nb and 1 Si": 9, "Cl to 1 Si": 4, "Cl to 2 Nb": 1}, "it_rebuilds_the_face": "It moves atoms of the slab by up to about 1.6 Å."}, "search": "The learned potential PET-MAD began 18 scans and 40 guesses with the bonds half made, tried tops in 64 further arrangements of the spectators, and refined the lowest. A further search put DFT's top on the clean face among the spectators. DFT tried only the lowest few paths, and a lower one may exist. Moves between sites, of the spectators too, are taken to be faster than the step.", "known_errors": ["Against 15 barriers of small molecules on Ru, Rh, Ir and NiAl, derived from measurements (three are those of functionals that match molecular beams, one of them RPBE), the mean absolute error was 0.41 eV (46% of the mean size) in rev-vdW-DF2, 0.50 (55%) in r²SCAN+rVV10, 0.35 (39%) in optB88-vdW and 0.16 (18%) in RPBE. On average rev-vdW-DF2 put the 7 from the gas 0.56 eV (77%) too low, the 5 splittings on the surface 0.29 eV (31%) too low and the 3 recombinations 0.28 eV (22%) too high. In rev-vdW-DF2, 29 differences between them of over 0.2 eV (0.87 on average) were 58% off, and 86% had the right sign. So rev-vdW-DF2 missed our pass mark (0.2 eV and 25%, with differences under 50% off and 85% right in sign). RPBE met it. Trends between faces are barely tested. No measured case had a halogen, a precursor or a large ligand, or was on Mo or a silicide.", "That check is of clean faces. Among spectators only two values were checked, water's binding among O on Ru and CO's barrier to burning among O on Rh (with 0.44 of a layer, against the measured 0.5), and the mean absolute error was 0.18 eV (20% of the mean size) in rev-vdW-DF2, 0.33 (37%) in r²SCAN+rVV10, 0.18 (21%) in optB88-vdW and 0.27 (30%) in RPBE. These are too few for a pass.", "A lower arrangement may exist. A fragment that is no step's reactant has seldom had such a start.", "Of 161 random states and tops on covered faces, a search twice as long from another seed found one lower by over 0.1 eV for 29 (18%), by 1.12 eV at most, and only a higher one for 25. It found one for 1 of the 2 that had none.", "In 14 random cases with no spin in the narrower cells, VASP's r²SCAN+rVV10 gave the saddles' heights over their two ends within 0.008 eV of this program's on average (1.0% of their mean size), and 0.04 eV at worst."], "outcome": "The top is a saddle that was converged on DFT's forces, with a negative curvature along its mode. DFT relaxations from its two sides gave the structures before and after it. Those could stop at 0.05 eV/Å, so either may be a shelf and no true minimum.", "top_above_the_reactants_eV": {"covered": {"rev-vdW-DF2": 0.86, "r²SCAN+rVV10": 0.91, "optB88-vdW": 0.93, "RPBE": 1.44, "range": "0.58 eV, 56% of their mean size (0.07 eV without RPBE)"}, "clean": {"rev-vdW-DF2": 0.05, "r²SCAN+rVV10": 0.02, "optB88-vdW": 0.08, "RPBE": 0.12}}, "top_above_the_free_molecule_eV": {"covered": {"rev-vdW-DF2": 0.7, "r²SCAN+rVV10": 0.74, "optB88-vdW": 0.73, "RPBE": 1.46, "range": "0.76 eV, 84% of their mean size (0.04 eV without RPBE)", "signs": "agree"}, "clean": {"rev-vdW-DF2": -0.18, "r²SCAN+rVV10": -0.21, "optB88-vdW": -0.19, "RPBE": 0.14}}, "top_above_the_products_eV": {"covered": {"rev-vdW-DF2": 1.97, "r²SCAN+rVV10": 2.28, "optB88-vdW": 2.17, "RPBE": 2.36, "range": "0.39 eV, 18% of their mean size (0.31 eV without RPBE)"}, "clean": {"rev-vdW-DF2": 1.72, "r²SCAN+rVV10": 1.88, "optB88-vdW": 1.7, "RPBE": 1.48}}, "reaction_energy_eV": {"covered": {"rev-vdW-DF2": -1.11, "r²SCAN+rVV10": -1.37, "optB88-vdW": -1.24, "RPBE": -0.91, "range": "0.46 eV, 40% of their mean size (0.26 eV without RPBE)", "signs": "agree"}, "clean": {"rev-vdW-DF2": -1.67, "r²SCAN+rVV10": -1.86, "optB88-vdW": -1.62, "RPBE": -1.36}}, "rise_of_the_top_from_the_clean_face_eV": {"rev-vdW-DF2": 0.88, "r²SCAN+rVV10": 0.95, "optB88-vdW": 0.92, "RPBE": 1.33, "range": "0.45 eV, 44% of their mean size (0.07 eV without RPBE)", "signs": "agree"}, "rates": {"about": "By transition-state theory, at kT/h over the highest in free energy of the top and the two sides, with no tunnelling, diffusion or count of equivalent paths. Where two fragments meet, a constant is per site, and is to be multiplied by both coverages. The adsorbate's atoms vibrate harmonically on a rigid slab, with imaginary modes and those under 50 cm⁻¹ raised to that, which understates the entropy of what is loosely bound. They leave out the layer's own vibrations and the entropy of its arrangements.", "°C": [200, 300, 400], "forward": {"rev-vdW-DF2_zero_point_change_to_the_top_eV": -0.07, "rev-vdW-DF2_prefactor_over_the_top_at_300_°C_per_s": "1.0e+11", "log10_rate_constant_per_s": {"rev-vdW-DF2": [2.6, 4.0, 5.1], "r²SCAN+rVV10": [2.1, 3.6, 4.7], "optB88-vdW": [2.0, 3.5, 4.6], "RPBE": [-3.5, -1.0, 0.7], "range": [6.1, 5.0, 4.4], "range_without_RPBE": [0.6, 0.5, 0.5]}}, "backward": {"rev-vdW-DF2_zero_point_change_to_the_top_eV": -0.08, "rev-vdW-DF2_prefactor_over_the_top_at_300_°C_per_s": "7.1e+12", "log10_rate_constant_per_s": {"rev-vdW-DF2": [-7.3, -3.8, -1.2], "r²SCAN+rVV10": [-10.6, -6.5, -3.6], "optB88-vdW": [-9.4, -5.5, -2.7], "RPBE": [-11.4, -7.1, -4.1], "range": [4.1, 3.3, 2.9], "range_without_RPBE": [3.3, 2.7, 2.4]}}, "from_the_gas": {"about": "Of an ideal gas that is trapped at every collision, and then either leaves or takes this step, on 15 sites a nm². It assumes a free way to where the path begins, which may be a ready hole in the layer, so the real chance may be orders of magnitude lower.", "collisions_per_site_and_s_at_10_Pa": [13000.0, 12000.0, 11000.0], "log10_chance_per_collision_if_the_way_in_is_free": {"rev-vdW-DF2": [-9.9, -8.6, -7.7], "r²SCAN+rVV10": [-10.3, -9.0, -8.0], "optB88-vdW": [-10.2, -8.9, -7.9], "RPBE": [-18.0, -15.3, -13.4], "range": [8.1, 6.7, 5.7], "range_without_RPBE": [0.4, 0.4, 0.3]}}}, "in_rev-vdW-DF2": {"apart": {"HCl*": "it lies clear of the slab", "Cl*": "Cl to 1 Si", "H*": "H to 1 Nb and 1 Si"}, "along_the_path": {"before": {"eV_against_the_top_on_the_structures_mesh": -0.86, "parting_Cl1–H2_Å": 1.3, "bonded": "it lies clear of the slab"}, "top": {"eV_against_the_top_on_the_structures_mesh": 0.0, "parting_Cl1–H2_Å": 1.48, "bonded": "Cl to 1 Si; H to 1 Si"}, "after": {"eV_against_the_top_on_the_structures_mesh": -0.65, "parting_Cl1–H2_Å": 2.82, "bonded": "Cl to 1 Si; H to 2 Si"}}, "at_the_top": {"bonds_to_the_slab_Å": {"Cl1–Si(s)": [2.45], "H2–Si(s)": [1.87]}, "own_bonds_Å": {"Cl1–H2": 1.48}, "bader_charge_e": -0.25, "bader_charges_e": {"Cl1": -0.39, "H2": 0.14}, "work_function_eV": {"the_layer_alone": 5.41, "with_it": 5.38}, "wavenumbers_cm-1": "272i 118 195 343 511 1046", "to_the_nearest_spectators_Å": ["Cl1–Cl(l) 3.09", "Cl1–Cl(l) 3.17", "Cl1–Cl(l) 3.26"], "structure_Å": "Cl1 0.00 0.00 1.82; H2 -0.66 -0.26 0.52; Si(s) 1.32 1.37 0.28; Si(s) -0.61 -0.35 -1.34; Cl(l) 2.53 1.76 1.91; Cl(l) -0.21 2.93 0.64; Cl(l) 1.49 -2.57 0.47"}}, "notes": ["On the clean face, the saddle's mode hardly changes the reacting Cl–H distance, so it's mainly another motion, such as a turn, a slide or an approach to the slab."], "notes_on_the_results": {"doubts": ["HCl*, with the layer, moves an atom of the slab by about 1.35 Å, so it doesn't simply lie on the face as that was cut.", "Cl*, with the layer, moves an atom of the slab by about 2.04 Å, so it doesn't simply lie on the face as that was cut.", "H*, with the layer, moves an atom of the slab by about 1.73 Å, so it doesn't simply lie on the face as that was cut.", "The top, with the layer, moves an atom of the slab by about 1.74 Å, so it doesn't simply lie on the face as that was cut.", "The top is taken against the reactant's rearranged layer too."]}, "run_times": ["a search for a fragment's layers with the learned potential PET-MAD (107 atoms): 3,596 s on 16 vCPUs (AMD EPYC).", "anneals by molecular dynamics, and relaxations with a learned potential, and not DFT (101 atoms): 86 s on one shared H100.", "relaxations with a learned potential, and not DFT (101 atoms): 1 s on one shared H100.", "rev-vdW-DF2 relaxation of a slab in our DFT code, 5 runs (101 atoms): 80 to 186 s each on 16 vCPUs (AMD EPYC, Intel Xeon).", "rev-vdW-DF2 single point on a slab in our DFT code, with a search for lower electronic states, 6 runs (101 to 103 atoms): 22 to 294 s each on 16 vCPUs (AMD EPYC, Intel Xeon).", "a search for a fragment's poses with the learned potential PET-MAD (89 atoms): 146 s on 16 vCPUs (AMD EPYC).", "a search for a step's saddles with the learned potential PET-MAD, 3 runs (89 to 103 atoms): 1,091 to 2,408 s each on 16 vCPUs (AMD EPYC, Intel Xeon).", "a search for a fragment's poses among spectators with the learned potential PET-MAD (103 atoms): 617 s on 16 vCPUs (AMD EPYC).", "rev-vdW-DF2 search for a saddle and its ends in our DFT code, with the learned potential PET-MAD choosing the steps (103 atoms): 1,530 s on 16 vCPUs (Intel Xeon).", "r²SCAN+rVV10 single point on a slab in our DFT code, with a search for lower electronic states, 3 runs (101 to 103 atoms): 154 to 241 s each on 16 vCPUs (AMD EPYC, Intel Xeon).", "optB88-vdW single point on a slab in our DFT code, with a search for lower electronic states, 3 runs (101 to 103 atoms): 52 to 80 s each on 16 vCPUs (AMD EPYC, Intel Xeon).", "RPBE single point on a slab in our DFT code, with a search for lower electronic states, 3 runs (101 to 103 atoms): 27 to 68 s each on 16 vCPUs (AMD EPYC, Intel Xeon).", "rev-vdW-DF2 force constants of an adsorbate by finite differences in our DFT code (103 atoms): 169 s on 16 vCPUs (AMD EPYC)."]}